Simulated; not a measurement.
{"formula": "SrSO4", "space_group": "Pnma", "property": "the elastic constants, and the bulk, shear and Young's moduli", "method": {"name": "small strains, starting from the crystal as relaxed in optB86b-vdW", "program": "VASP 6.6.1", "run_in": "optB86b-vdW", "as_run": ["VASP strained the relaxed crystal, in optB86b-vdW."], "in_general": "The cell is strained slightly along each independent direction, its atoms are relaxed, and the elastic constants are read from the stresses, in the ground state's own method and magnetic order. The moduli are Hill's means for a dense polycrystal at 0 K. They say how a perfect crystal gives at first, and nothing of when it yields or breaks. Our DFT code, VASP or ABINIT gives the forces and stresses, and our own scripts fit the constants to them. Outside our DFT code they also relax the atoms, and they correct VASP's stress for its cutoff."}, "notes": ["VASP strained the relaxed crystal, in optB86b-vdW."], "caution": "Some of these results are doubtful; see the notes after them.", "structure": {"cell": {"a": 8.362, "b": 5.347, "c": 6.883}, "sites": [["Sr", "4c", 0.1834, 0.25, 0.1578], ["S", "4c", 0.0635, 0.25, 0.6845], ["O", "4c", 0.1979, 0.25, 0.5424], ["O", "4c", 0.4054, 0.25, 0.9108], ["O", "8d", 0.0784, 0.0228, 0.8122]], "relaxed_in": "optB86b-vdW", "starting_structure": "a measured one from the Crystallography Open Database"}, "values": {"bulk_modulus_in_GPa": null, "shear_modulus_in_GPa": null, "Young's_modulus_in_GPa": null}, "notes_on_the_results": {"notes": ["Stiffness: a strain of about 1% moves atoms by up to 0.16 Å, too far for the stresses to be taken as linear in it, so there are no reliable elastic constants. The crystal is very soft along that motion, or unstable. Atoms of the site O2 move furthest, one of them roughly along [02−1], under the strain ε₁ = +1%, ε₄ = +1.5% (x along a and y in the plane of a and b).", "A linear fit to the stresses all the same gives, in GPa, C₁₁ = 111, C₁₂ = 50.8, C₁₃ = 48.3, C₂₂ = 98.9, C₂₃ = 35.5, C₃₃ = 126, C₄₄ = 1.1, C₅₅ = 42.4, C₆₆ = 25.4 (atoms relaxed under strains of about 1%, x along a and y in the plane of a and b). Hill's mean of those gives a bulk modulus of 66.9 GPa and a shear modulus of 16.0 GPa. These numbers may be far off, and don't count as results."]}, "run_times": {"this_calculation": ["The learned potential PET-OMat, finite-difference Hessian to precondition DFT's relaxation, 6 runs (24 atoms): 11 to 16 s each on 4 vCPUs, summing to 76 s.", "VASP, optB86b-vdW relaxation in a fixed cell for the elastic constants, 6 runs (24 atoms, 72 k-points): from 6.2 min (3 steps) to 37 min (13 steps) on 32 vCPUs, summing to 90 min.", "Together these used 48 vCPU-hours."]}}